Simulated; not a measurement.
{"formula": "BaGdZn3GaO7", "space_group": "P6_3mc", "property": "electric field gradients and quadrupole couplings", "method": {"name": "r²SCAN", "program": "dft", "known_error": "In our tests on 74 crystals, none a known magnet or with a U, 83 quadrupole couplings lay typically 10% from the measured ones, but small ones can be far off, and in four salts with nearly degenerate d orbitals Fe's Mössbauer splittings were mostly 1.6 to 3 times too large."}, "notes": ["The gradients are for atoms at rest. Vzz is the tensor's principal value of largest size. A coupling is the size of eQVzz/h, for the isotope's tabulated quadrupole moment Q (Stone, IAEA, INDC(NDS)-0833, 2021). A site's number counts its element's sites in the structure's order.", "Spin–orbit coupling is left out, which can move the gradients at and beside Gd. In our tests it moved some heavy elements' by next to nothing, and Bi's in Bi₂Se₃ by over half.", "The gradient at Gd is less sure than the known error says: in our tests on three metals, Gd's was 0.4 to 1.6 times the measured one.", "The gradients are those of the magnetic state, whose order, uneven filling of the orbitals or slight distortion can give a site a gradient or an asymmetry that the structure's symmetry forbids. Where it makes a site's atoms differ, the largest is given. An NQR line leaves out the hyperfine field of that order, which would split it.", "The remaining notes are on the crystal's structure and ground state.", "The gap in r²SCAN is typically 20 to 30% too narrow, by our tests.", "r²SCAN can choose the wrong magnetic order, or give one to a crystal that really has none."], "caution": "Some of these results are doubtful; see the notes after them.", "values": {"sites": {"Ba": {"Vzz_1e21_V_per_m2": -2.1, "asymmetry": 0.0, "isotope": "137Ba", "quadrupole_coupling_size_MHz": 12.0, "highest_NQR_line_MHz": 6.0}, "Gd": {"Vzz_1e21_V_per_m2": -0.63, "asymmetry": 0.0, "isotope": "155Gd", "quadrupole_coupling_size_MHz": 19.5, "highest_NQR_line_MHz": 9.73}, "Zn": {"Vzz_1e21_V_per_m2": -4.57, "asymmetry": 0.48, "isotope": "67Zn", "quadrupole_coupling_size_MHz": 13.5, "highest_NQR_line_MHz": 3.88}, "Ga": {"Vzz_1e21_V_per_m2": 2.12, "asymmetry": 0.0, "Vzz_axis": "along c (towards a neighbouring O)", "isotope": "69Ga", "quadrupole_coupling_size_MHz": 8.78, "highest_NQR_line_MHz": 4.39}, "O1": {"Vzz_1e21_V_per_m2": 3.0, "asymmetry": 0.0, "isotope": "17O", "quadrupole_coupling_size_MHz": 1.86, "highest_NQR_line_MHz": 0.558}, "O2": {"Vzz_1e21_V_per_m2": 4.84, "asymmetry": 0.42, "isotope": "17O", "quadrupole_coupling_size_MHz": 3.0, "highest_NQR_line_MHz": 0.871}, "O3": {"Vzz_1e21_V_per_m2": 3.58, "asymmetry": 0.88, "isotope": "17O", "quadrupole_coupling_size_MHz": 2.22, "highest_NQR_line_MHz": 0.598}}}, "structure": {"cell": {"a": 6.368, "c": 10.38}, "sites": [["Ba", "2b", "1/3", "2/3", 0], ["Gd", "2b", "1/3", "2/3", 0.3469], ["Zn", "6c", 0.1701, 0.8299, 0.6614], ["Ga", "2a", 0, 0, 0.4113], ["O", "2a", 0, 0, 0.2311], ["O", "6c", 0.1573, 0.8427, 0.4704], ["O", "6c", 0.4935, 0.5065, 0.2088]], "relaxed_in": "r²SCAN", "starting_structure": "a calculated one from the Open Quantum Materials Database"}, "ground_state": {"method": "r²SCAN", "program": "dft", "energy_above_hull_meV_per_atom": 0, "magnetic_order": "ferromagnetic", "kind_of_order_is_decided_in_this_method": false}, "notes_on_the_results": {"notes": ["By Löwdin's projections, Ga's p orbital along the axis of Vzz holds 0.46 electrons, and the two across it 0.47 each on average. These counts move charge from anions to cations, so they compare only between sites with like neighbours, and to about 0.03 electron. So small an imbalance says little about the gradient.", "Where the asymmetry is near 1, Vzz's sign and axis say little.", "The remaining notes are on the crystal's structure and ground state.", "The magnetic order is undecided, since the lowest states are too close to rank with confidence.", "The gap depends on the order: in r²SCAN and on the same k-points, another state, with opposed spins and no net moment, has a gap that is 0.06 eV wider."]}, "run_times": {"this_property": ["r²SCAN single point with electric field gradients (26 atoms, 144 k-points, spin-polarised): 99 s on 16 vCPUs (AMD EPYC).", "r²SCAN single point (26 atoms, 144 k-points, spin-polarised): 2.1 min on 16 vCPUs (AMD EPYC).", "Together these used 60 vCPU-minutes."]}}